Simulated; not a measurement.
{"formula": "Cu3Fe4V6O24", "space_group": "P-1", "property": "orbital make-up of the electronic states", "method": {"name": "r²SCAN+U (U = 3 eV on Cu, 2.5 eV on Fe and 1 eV on V), with Löwdin's projections of the states", "program": "our DFT code", "known_error": "In our tests on eleven compounds of Cr to Ni, VASP's U, which acts on other orbitals than our DFT code's, gave the d states 1 to 9 points more of the valence edge, in one made the lowest empty state another band's, and moved the d states' centre up by up to 0.4 eV and the anion's p down by up to 0.6 in the five where those were compared, while another choice of orbitals often changes a share by 10 to 60% of itself."}, "notes": ["Our DFT code projects the states on free atoms' orbitals, made orthogonal by Löwdin's method, and our own script averages over energy, so counts and shares are approximate.", "A shell's centre is the mean energy of the middle 80% of its filled states, over all its element's atoms, and its marks are the means around their 10% and 90% points. Its count includes its share of the bonds, so a formally empty shell has one too.", "What a shell has below the lowest energy that is counted, as in the 2s bands of N, O and F, is left out, so its count can be short.", "Energies are from the valence-band top, and states are counted down to −12 eV. A shell may have gaps between its marks, so its centre is a mean and needn't be a level. Weight in a distant band can pull a mark far out, and the centre too.", "The U lowers the filled states of the shell that it acts on and raises the empty ones, so these figures depend on its size.", "The shares of the highest filled and the lowest empty state are means over any states that are degenerate with them. Those within 0.3 eV can differ, since a flatter band nearby can outweigh that state.", "The rest of the states lies in shells that aren't named, such as most elements' outer s, or in no orbital, as between the atoms. Most metals' empty p shells aren't projected on, so their neighbours' counts and shares take in part of that weight.", "The remaining notes are on the crystal's structure and ground state.", "In our tests on ten oxides and oxychlorides of divalent Cu, the gap in r²SCAN with a U missed measured ones by 0.4 eV on average, and was from 1.0 too narrow to 0.4 too wide.", "r²SCAN+U can choose the wrong magnetic order, or give one to a crystal that really has none.", "Where Cu is beyond divalent, the gap and the moments can be false: r²SCAN with a U gave both to LaCuO₃, whose films are paramagnetic metals (Wang et al., arXiv:2504.07369, 2025)."], "caution": "The crystal's structure or ground state is in some doubt; see the notes after the results.", "values": {"filled_shells": {"Cu 3d": {"electrons_per_atom": 9.1, "centre_eV": -3.29, "lower_mark_eV": -5.3, "upper_mark_eV": -1.1}, "Fe 3d": {"electrons_per_atom": 5.6, "centre_eV": -5.74, "lower_mark_eV": -6.8, "upper_mark_eV": -1.8}, "V 3d": {"electrons_per_atom": 2.9, "centre_eV": -3.36, "lower_mark_eV": -5.2, "upper_mark_eV": -1.5}, "O 2p": {"electrons_per_atom": 4.9, "centre_eV": -2.61, "lower_mark_eV": -5.0, "upper_mark_eV": -0.6}}, "shares_within_0.3_eV_of_the_valence_band_top_percent": {"O 2p": 80, "Cu 3d": 9, "Fe 3d": 7, "V 3d": 2, "the rest": 2}, "shares_within_0.3_eV_of_the_conduction_band_bottom_percent": {"Cu 3d": 58, "O 2p": 19, "V 3d": 16, "Fe 3d": 3, "the rest": 5}, "shares_of_the_highest_filled_state_percent": {"O 2p": 77, "Cu 3d": 14, "Fe 3d": 6, "V 3d": 2, "the rest": 2}, "shares_of_the_lowest_empty_state_percent": {"Cu 3d": 60, "O 2p": 17, "V 3d": 15, "Fe 3d": 2, "the rest": 6}}, "structure": {"cell": {"a": 6.575, "b": 8.037, "c": 9.766, "alpha": 106.22, "beta": 103.91, "gamma": 102.19}, "sites": [["Cu", "1a", 0, 0, 0], ["Cu", "2i", 0.2766, 0.7916, 0.2886], ["Fe", "2i", 0.0432, 0.7061, 0.5108], ["Fe", "2i", 0.3797, 0.4477, 0.1094], ["V", "2i", 0.1083, 0.6037, 0.8364], ["V", "2i", 0.2213, 0.1548, 0.7709], ["V", "2i", 0.4097, 0.2309, 0.377], ["O", "2i", 0.0044, 0.2126, 0.6693], ["O", "2i", 0.0754, 0.5579, 0.6459], ["O", "2i", 0.1252, 0.5209, 0.149], ["O", "2i", 0.1293, 0.8183, 0.92], ["O", "2i", 0.1835, 0.9385, 0.6853], ["O", "2i", 0.2088, 0.1915, 0.955], ["O", "2i", 0.2355, 0.2796, 0.4731], ["O", "2i", 0.2996, 0.0153, 0.2532], ["O", "2i", 0.3312, 0.5379, 0.9246], ["O", "2i", 0.3413, 0.7373, 0.49], ["O", "2i", 0.44, 0.3671, 0.2724], ["O", "2i", 0.4757, 0.2694, 0.7699]], "relaxed_in": "r²SCAN+U (U = 3 eV on Cu, 2.5 eV on Fe and 1 eV on V)", "starting_structure": "a measured one from the Crystallography Open Database"}, "ground_state": {"method": "r²SCAN+U", "program": "our DFT code", "energy_above_hull_meV_per_atom": 0, "magnetic_order": "antiferromagnetic"}, "notes_on_the_results": {"notes": ["The remaining notes are on the crystal's structure and ground state.", "The electrons with a U may settle in several states, and this is the lowest that a search found in this cell."]}, "run_times": {"this_property": ["Our DFT code, r²SCAN+U single point with density of states (74 atoms, 36 k-points, 280-point k-mesh for the density of states, spin-polarised): 17 min on 16 vCPUs (AMD EPYC)."]}}